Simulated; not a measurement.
{"formula": "CaAl2Si2O7(OH)2·H2O", "space_group": "Cmcm", "property": "spin–orbit splittings at the band edges", "method": {"name": "r²SCAN with spin–orbit coupling", "program": "dft", "known_error": "In our tests on 11 semiconductors with no atom heavier than tellurium, r²SCAN's split-off energies were typically 5% under the measured ones (in Carrier and Wei, arXiv:cond-mat/0403409), while its gaps are usually too narrow, and its spin splittings have had only one test against measurement (Sakano et al., arXiv:1205.3005)."}, "notes": ["The bands, and so the gap, were made self-consistent with spin–orbit coupling, with no atom moved.", "The crystal has an inversion, which with time reversal keeps every level twofold, so no band's spins are split.", "The remaining notes are on the crystal's structure and ground state.", "The gap in r²SCAN is typically 20 to 30% too narrow, by our tests."], "structure": {"cell": {"a": 5.823, "b": 8.824, "c": 13.136}, "sites": [["Ca", "4c", 0, 0.1656, 0.25], ["Al", "8d", 0.25, 0.25, 0], ["H", "8f", 0, 0.0348, 0.5644], ["H", "8f", 0, 0.1645, 0.6882], ["Si", "8f", 0, 0.4826, 0.6327], ["O", "4c", 0, 0.4502, 0.25], ["O", "4c", 0, 0.8962, 0.25], ["O", "8f", 0, 0.1427, 0.552], ["O", "8f", 0, 0.3602, 0.0652], ["O", "16h", 0.2293, 0.3819, 0.6153]], "relaxed_in": "r²SCAN", "starting_structure": "a measured one from the Crystallography Open Database"}, "values": {"r²SCAN_gap_without_the_coupling_eV": 6.08, "r²SCAN_gap_with_the_coupling_eV": 6.08, "valence_top_at": "Γ", "conduction_bottom_at": "Γ", "valence_spin_splitting_meV": 0, "valence_spin_splitting_coefficient_α_eV_Å": 0, "conduction_spin_splitting_meV": 0, "conduction_spin_splitting_coefficient_α_eV_Å": 0}, "ground_state": {"method": "r²SCAN", "program": "dft", "energy_above_hull_meV_per_atom": 0, "magnetic_order": "none"}, "notes_on_the_results": {"notes": ["Without the coupling, neither edge is a threefold level that lies clear of the other bands, so no split-off energy is given."]}, "run_times": {"this_property": ["r²SCAN+SOC single point with band energies (38 atoms, 32 k-points, with a search for the band edges over many further k-points): 19 s on 16 vCPUs (AMD EPYC)."]}}